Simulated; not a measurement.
{"formula": "KMnNpCl6", "space_group": "P-31c", "property": "altermagnetism and spin splitting", "method": {"name": "r²SCAN+U (U = 1.7 eV on Mn and 1 eV on Np)", "program": "dft", "known_error": "Its classing of a given order agreed with a second analysis for all 137 antiferromagnets in our tests, so it is as sure as the calculated order and structure."}, "notes": ["These values belong to the calculated collinear order, which may well not be the real one, and another order would have others.", "The values leave out spin–orbit coupling.", "The remaining notes are on the crystal's structure and ground state.", "The moments on neptunium are the spins alone, without the orbital moment, which opposes the spin and is usually as large or larger. The real moments on neptunium, and their order, may be quite different, or they may vanish.", "In our tests on five chlorides and bromides, the gap in r²SCAN with a U was up to 1.5 eV too narrow.", "With spin–orbit coupling a gap in r²SCAN+U is usually too narrow, so it needn't be nearer the real one than the gap without.", "r²SCAN+U can choose the wrong magnetic order, or give one to a crystal that really has none."], "caution": "The crystal's structure or ground state is in some doubt; see the notes after the results.", "values": {"is_altermagnet": false, "largest_spin_moment_within_a_sphere_μB": 4.51}, "structure": {"cell": {"a": 6.97, "c": 13.251}, "sites": [["K", "2b", 0, 0, 0], ["Mn", "2c", "1/3", "2/3", 0.25], ["Np", "2d", "2/3", "1/3", 0.25], ["Cl", "12i", 0.0229, 0.3771, 0.1395]], "relaxed_in": "r²SCAN+U (U = 1.7 eV on Mn and 1 eV on Np)", "starting_structure": "a calculated one from the Alexandria database"}, "ground_state": {"method": "r²SCAN+U", "program": "dft", "energy_above_hull_meV_per_atom": 44, "magnetic_order": "antiferromagnetic", "kind_of_order_is_decided_in_this_method": false}, "notes_on_the_results": {"notes": ["In the calculated order, spins are opposed in all of the Mn–Np pairs at 4.02 Å. The real crystal's pattern can be another.", "It isn't an altermagnet, since an inversion takes one spin's atoms to the other's, which makes the two spins' bands the same at every k-point. None of the orders that were searched is one.", "The remaining notes are on the crystal's structure and ground state.", "The magnetic order is undecided, since the lowest states are too close to rank with confidence."]}}